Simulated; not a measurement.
{"step": "H in a bond of the channel → H on the interface's O, in a cell of charge +1", "site": "one of the stack's own O atoms", "place": "0.5 Å into the amorphous SiO₂ from interface 1, strained Si₀.₇₅Ge₀.₂₅(001) under SiO₂", "stack": "SiO₂ on strained Si₀.₇₅Ge₀.₂₅(001)", "series": ["a proton that crosses the interface in a stack of SiO₂ on strained Si₀.₇₅Ge₀.₂₅(001)"], "model": "The clean cell has 208 atoms and is 10.9 × 10.9 Å in the plane. It repeats 18 Å of Si₀.₇₅Ge₀.₂₅ and 12 Å of amorphous SiO₂, with no vacuum. In the plane the Si₀.₇₅Ge₀.₂₅ has r²SCAN's lattice constant of Si (a = 5.444 Å). The alloy is ordered, but its atoms that bond to the film's anions are all Si, and so are those that bear H. Its band edges are those of a 16-atom cell of another order, which in r²SCAN lay within 0.06 eV (about 10% of the gap) of the mean of six random 64-atom ones. The film is one small, fully bonded network of about 2.2 g/cm³, which stands in for the glass. The channel's atoms with one, two and three bonds to O number 2, 5 and 2 at interface 1, and 2, 5 and 0 at interface 2. The cell has the bonds of a model of SiO₂ on Si(001). That is one of 48 networks that were annealed by switching bonds under a model of springs, with six H atoms on chosen sorts of site. The learned potential PET-MAD relaxed the lowest, and r²SCAN chose among eight for a low energy, a clean gap, a small field in the channel and a usual density. The cell was aged until 47 anneals and pushes with PET-MAD proposed nothing that r²SCAN put 0.01 eV lower. r²SCAN then relaxed its atoms and its period. A real interface has many local structures, and this is only one. The disorder of so small a cell leaves a built-in field of about 0.5 V/nm in the film, in HSE06, which shifts its levels with depth. The alloy's order has two planes of pure Si and two of half Ge in turn, which a trend with depth will follow. The three planes beside interface 2 have no Ge.", "method": "Plane-wave PAW DFT in our DFT code, with waves that fade out about a cutoff of 510 eV and end at 561, the one k-point (¼, ¼, ¼) and 0.01 eV of Gaussian smearing. A model of springs sketched routes for this step, with its possible partners and the sides from which they meet. A learned potential followed those, and proposed 2 routes. The meta-GGA r²SCAN took a single point at each one's top, and relaxed the ends of each, with all atoms free in a fixed lattice. It ran a climbing-image nudged elastic band of five inner images on 2 of them, and the one with about the lowest top is given, with a preference for the named bonds and for low ends. The screened hybrid HSE06 then relaxed that route's ends and band again. The values in the double range-separated hybrid HISS are single points on HSE06's structures. A charge's periodic images are removed by this study's own solution of Komsa and Pasquarello's model for layered dielectrics. A band edge is the bulk's in the same functional, lined up by the potential in its layer. Every functional's start, top and end were solved with a search for lower electronic states. This is one step at one site of one model, and another mechanism can be lower. The energies have no vibrations, tunnelling or temperature.", "known_errors": "Against 10 measured activation energies of H₂'s reaction with dangling bonds and of the H's loss, with zero-point terms, HSE06 was 0.35 eV off on average (16% of their size). That missed our marks, but beat predicting no change between like cases. The others' mean misses were: HISS 0.36 eV (17%), r²SCAN 0.39 eV (18%). At the Si and Ge of a channel, its barriers counted from H₂ in the gas were on average 0.33 eV too low (21%), and its energies to free an H atom 0.48 eV too high (18%). Some of the measured barriers count from H₂ dissolved in the oxide, which could move that first error by 0.1 eV (6%) either way. Those are all in Si, SiGe, SiC or SiO₂, and no other material's, passivant's or step's energy was checked. In 162 cases drawn at random, a wider search from another seed found a top over 0.1 eV lower in r²SCAN for 11, by up to 1.05 eV (65% of its barrier). In 124 cases, VASP's r²SCAN barrier on the same structures differed by 0.01 eV on average (0.9%).", "notes": ["In r²SCAN another route's start, with the reactants placed otherwise, lies 0.11 eV under this one's, so the barrier from there is that much higher."], "conventions": "The reaction energy is the end's less the start's. Each is this route's own local minimum, with the reactants or the products side by side, and their lowest form can lie well under it. Atoms keep their numbers in the clean stack, but for added ones and the site's own H, which follow those, and z runs across the layers. Each near atom is given in one periodic image, so a bond may cross the cell's edge. An IAO charge is an atom's charge in our DFT code's intrinsic atomic orbitals. This thin cell's gap is wider than the bulk's, so it can hold a carrier on atoms that it would leave in a thick layer.", "bonds_in_HSE06": {"broken": ["Ge91–H209", "Si99–H209"], "formed": ["Ge91–Si99", "O190–H209"]}, "barrier_eV": {"HSE06": 1.43, "HISS": 1.6, "r²SCAN": 1.45}, "reverse_barrier_eV": {"HSE06": 1.36, "HISS": 1.48, "r²SCAN": 1.25}, "reaction_energy_eV": {"HSE06": 0.07, "HISS": 0.11, "r²SCAN": 0.2}, "agreement_of_the_functionals": {"spread_of_the_barrier": "0.17 eV, or 12% of HSE06's barrier", "all_give_the_reaction_energy_one_sign": true}, "paths": {"HSE06": {"distance_along_it_angstrom": [0.0, 0.74, 1.55, 2.28, 3.2, 4.18, 5.01], "uncorrected_energy_eV": [0.0, 0.2, 1.41, 0.71, 0.41, 0.11, 0.03], "lengths_angstrom": {"Ge91–Si99": [3.17, 2.89, 2.49, 2.38, 2.36, 2.36, 2.36], "Ge91–H209": [1.65, 1.62, 1.88, 2.56, 3.22, 3.86, 4.2], "Si99–H209": [1.58, 1.66, 1.77, 2.13, 2.24, 2.31, 2.35], "O190–H209": [2.34, 2.1, 1.29, 0.98, 0.97, 0.97, 0.97]}}, "r²SCAN": {"distance_along_it_angstrom": [0.0, 0.8, 1.65, 2.48, 3.32, 4.19, 5.08], "uncorrected_energy_eV": [0.0, 0.23, 1.43, 0.8, 0.52, 0.24, 0.15], "lengths_angstrom": {"Ge91–Si99": [3.19, 2.87, 2.48, 2.37, 2.35, 2.36, 2.36], "Ge91–H209": [1.65, 1.62, 1.9, 2.67, 3.27, 3.84, 4.21], "Si99–H209": [1.58, 1.68, 1.79, 2.16, 2.25, 2.31, 2.36], "O190–H209": [2.36, 2.13, 1.28, 0.98, 0.98, 0.98, 0.98]}}}, "hydrogen's_vibrations_in_r²SCAN": {"moving_atoms_with_all_others_held": ["H209"], "harmonic_modes_per_cm": {"start": [541, 658, 2060], "top": ["1139i", 701, 1400], "end": [403, 1111, 3468]}, "zero_point_energy_to_add_eV": {"barrier": {"H": -0.072, "D": -0.051}, "reverse_barrier": {"H": -0.179, "D": -0.126}, "reaction_energy": {"H": 0.107, "D": 0.076}}}, "rates": {"about": "Estimates as (kT/h) exp(−barrier/kT), with any zero-point term above, and with no entropy or tunnelling. They are for atoms that already lie as at that end, so the supply of a reactant isn't in them. A barrier under 0.15 eV has none, nor has a path with no top between its ends, or an end that is held or that lies over a dip. The isotope ratio is from the harmonic partition functions of the modes above. An error of 0.1 eV is a factor of 18 at 125 °C, and of 6 at 400 °C.", "forward at 125 °C": {"log10_per_second": {"HSE06": -4.3, "HISS": -6.4, "r²SCAN": -4.5}, "spread_in_decades": 2.1, "rate_over_that_with_D_for_every_moving_H": 2.1}, "forward at 400 °C": {"log10_per_second": {"HSE06": 3.0, "HISS": 1.7, "r²SCAN": 2.8}, "spread_in_decades": 1.3, "rate_over_that_with_D_for_every_moving_H": 1.7}, "reverse at 125 °C": {"log10_per_second": {"HSE06": -2.0, "HISS": -3.5, "r²SCAN": -0.6}, "spread_in_decades": 2.9, "rate_over_that_with_D_for_every_moving_H": 5.1}, "reverse at 400 °C": {"log10_per_second": {"HSE06": 4.3, "HISS": 3.4, "r²SCAN": 5.1}, "spread_in_decades": 1.7, "rate_over_that_with_D_for_every_moving_H": 2.7}}, "electrons_in_HSE06": {"gap of Si₀.₇₅Ge₀.₂₅, eV": 0.91, "start": {"iao_charges": {"H209": -0.16, "Ge91": 0.11, "Si99": 1.29, "O190": -0.89}}, "top": {"iao_charges": {"H209": 0.28, "Ge91": -0.24, "Si99": 1.11, "O190": -0.82}}, "end": {"iao_charges": {"H209": 0.46, "Ge91": -0.19, "Si99": 0.97, "O190": -0.74}}}, "ends_in_HSE06": {"start": [{"atom": "H209", "bonds_angstrom": {"Si99": 1.581, "Ge91": 1.65}, "bond_angles_degrees": [157.3]}, {"atom": "Ge91", "bonds_angstrom": {"H209": 1.65, "Si81": 2.348, "Si102": 2.35, "Si88": 2.369}, "bond_angles_degrees": [93.6, 100.9, 101.9, 108.7, 120.2, 125.8]}, {"atom": "Si99", "bonds_angstrom": {"H209": 1.581, "O190": 1.6, "O208": 1.606, "Si92": 2.324}, "bond_angles_degrees": [94.5, 104.1, 108.2, 112.2, 113.0, 121.6]}, {"atom": "O190", "bonds_angstrom": {"Si99": 1.6, "Si131": 1.627}, "bond_angles_degrees": [151.3]}], "end": [{"atom": "H209", "bonds_angstrom": {"O190": 0.974}}, {"atom": "Ge91", "bonds_angstrom": {"Si102": 2.364, "Si99": 2.365, "Si81": 2.392, "Si88": 2.396}, "bond_angles_degrees": [96.2, 97.6, 110.6, 113.9, 115.2, 119.0]}, {"atom": "Si99", "bonds_angstrom": {"O208": 1.629, "O190": 1.82, "Si92": 2.338, "Ge91": 2.365}, "bond_angles_degrees": [95.7, 109.2, 109.3, 110.8, 114.3, 116.8]}, {"atom": "O190", "bonds_angstrom": {"H209": 0.974, "Si131": 1.741, "Si99": 1.82}, "bond_angles_degrees": [111.0, 111.8, 137.0]}]}, "near_atoms_in_HSE06_angstrom": {"start": {"H209": [0.53, -0.23, -0.79], "O190": [0.85, 1.15, 1.07], "Si99": [1.71, 0.61, -0.17], "Ge91": [-0.38, -0.94, -1.97], "Si131": [-0.56, 1.58, 1.74], "O191": [-1.58, 0.31, 1.73], "H109": [-1.61, -2.01, 0.75], "O208": [2.8, -0.49, 0.26], "Si102": [-1.22, -2.6, -0.54], "O196": [-1.18, 2.83, 0.91], "Si88": [-1.65, 0.73, -3.06], "O204": [-0.19, 2.08, 3.22], "Si92": [2.52, 2.06, -1.8], "Si81": [1.28, -2.11, -3.15], "O108": [1.93, -3.44, -0.03], "Si98": [3.93, -1.53, -0.38], "Si90": [2.68, -3.13, -1.51], "O166": [1.28, -1.11, 4.17], "Si94": [-2.9, -3.54, -1.83], "Si100": [3.65, 3.49, -0.37], "Si84": [3.96, 0.74, -3.11], "O200": [4.43, 1.44, 2.3], "O183": [2.74, 1.18, 4.27], "Si80": [-2.92, -0.71, -4.43], "Si126": [2.01, 0.0, 5.1], "Si73": [-0.18, -3.44, -4.47], "Si117": [4.26, 1.58, 3.92]}, "top, those over 0.1 Å from the start": {"H209": [0.0, 0.0, 0.0], "O190": [0.57, 0.82, 0.81], "Si99": [1.63, 0.49, -0.49], "Ge91": [-0.16, -0.72, -1.73], "O191": [-1.7, 0.35, 1.77], "O208": [2.75, -0.5, 0.13], "Si102": [-1.15, -2.52, -0.51], "O204": [-0.05, 2.06, 3.09]}, "end, those over 0.1 Å from the start": {"H209": [1.53, 0.86, 1.83], "O190": [0.87, 0.97, 1.12], "Si99": [1.53, 0.4, -0.48], "Ge91": [-0.18, -0.72, -1.67], "H109": [-1.58, -2.12, 0.86], "O208": [2.71, -0.53, 0.16], "Si102": [-1.15, -2.52, -0.49], "O196": [-1.09, 2.78, 0.79], "Si81": [1.23, -2.05, -3.07]}}, "other_routes_in_r²SCAN": ["Its top lies 0.04 eV over the given one's."], "run_times": ["r²SCAN relaxation in our DFT code (208 atoms): 37 s on 16 vCPUs (AMD EPYC).", "r²SCAN single point with a search for lower states in our DFT code, 4 runs (208 to 209 atoms): 81 to 286 s each on 16 vCPUs (AMD EPYC, Intel Xeon).", "sketches of the reaction's routes from a model of springs: 4 s on 2 vCPUs (AMD EPYC).", "searches for saddles and their ends with a learned potential, and not DFT (209 atoms): 22 s on one shared H100.", "r²SCAN single point in our DFT code, 2 runs (209 atoms): 33 to 49 s each on 16 vCPUs (AMD EPYC, Intel Xeon).", "r²SCAN relaxation of a reaction's end in our DFT code, 4 runs (209 atoms): 82 to 161 s each on 16 vCPUs (AMD EPYC, Intel Xeon).", "r²SCAN elastic band in our DFT code, 2 runs (209 atoms): 460 to 505 s each on 16 vCPUs (AMD EPYC).", "HSE06 relaxation in our DFT code (208 atoms): 221 s on 16 vCPUs (AMD EPYC).", "HSE06 single point with a search for lower states in our DFT code (208 atoms): 34 s on one H100.", "HSE06 relaxation of a reaction's end in our DFT code, 2 runs (209 atoms): 202 to 596 s each on 16 vCPUs (AMD EPYC, Intel Xeon).", "HSE06 elastic band in our DFT code (209 atoms): 1,104 s on 32 vCPUs (AMD EPYC).", "HSE06 single point with a search for lower states in our DFT code, 3 runs (209 atoms): 411 to 1,353 s each on 32 vCPUs (AMD EPYC, Intel Xeon).", "HISS single point with a search for lower states in our DFT code, 3 runs (209 atoms): 458 to 678 s each on 32 vCPUs (AMD EPYC, Intel Xeon).", "HISS single point with a search for lower states in our DFT code (208 atoms): 58 s on one H200.", "r²SCAN displacements of hydrogen in our DFT code, 3 runs (209 atoms): 168 to 272 s each on 16 vCPUs (AMD EPYC, Intel Xeon)."]}